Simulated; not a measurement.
{"formula": "CaSi2B2O8", "space_group": "Pnma", "property": "dielectric response", "method": {"name": "r²SCAN perturbation theory, at 0 K", "program": "dft", "known_error": "In our tests against measurements, in r²SCAN, electronic permittivities of main-group and closed-shell compounds were typically 4% too high (65 crystals), and static ones under 20 were 4% off (85, mostly measured at room temperature)."}, "notes": ["The indices and the reflectance, at normal incidence, hold well below the gap and above the vibrations, and the polarisability is by Clausius and Mossotti's relation. A single permittivity is a mean over directions, and the single index and the reflectance follow from the mean electronic permittivity. The principal indices are listed lowest first, and the birefringence is their spread.", "Tensors have x along a and y in the plane of a and b, and a Born tensor is that of the atom at its site's listed position, with a row for each direction of the field. An element's sites are numbered in the structure's order.", "The listed frequencies are harmonic, at Γ and transverse, with each degenerate set given once. Stability away from Γ wasn't calculated.", "The remaining notes are on the crystal's structure and ground state.", "The gap in r²SCAN is typically 20 to 30% too narrow, by our tests."], "values": {"static_permittivity": 7.04, "electronic_permittivity": 2.7, "ionic_permittivity": 4.33, "refractive_index": 1.64, "principal_refractive_indices": [1.641, 1.644, 1.646], "birefringence": 0.004, "reflectance_below_the_gap": 0.059, "electronic_polarisability_Å3_per_formula_unit": 11.8, "static_permittivity_tensor": [[6.92, 0, 0], [0, 7.32, 0], [0, 0, 6.87]], "electronic_permittivity_tensor": [[2.69, 0, 0], [0, 2.7, 0], [0, 0, 2.71]], "born_charges_e": [{"site": "Ca", "mean": 2.49, "tensor": [[2.37, 0, -0.16], [0, 2.59, 0], [-0.11, 0, 2.52]]}, {"site": "Si", "mean": 3.24, "tensor": [[3.18, 0.25, 0.12], [-0.03, 3.22, -0.19], [-0.06, 0.07, 3.33]]}, {"site": "B", "mean": 2.56, "tensor": [[2.6, 0.02, 0], [0.18, 2.55, 0.1], [-0.19, -0.06, 2.52]]}, {"site": "O1", "mean": -1.77, "tensor": [[-1.63, 0, -0.01], [0, -2.61, 0], [0.04, 0, -1.08]]}, {"site": "O2", "mean": -1.71, "tensor": [[-1.21, 0, 0.05], [0, -2.78, 0], [0.01, 0, -1.14]]}, {"site": "O3", "mean": -1.75, "tensor": [[-2.19, -0.47, -0.51], [-0.45, -1.42, 0.04], [-0.4, 0.06, -1.65]]}, {"site": "O4", "mean": -1.77, "tensor": [[-1.72, 0.39, -0.49], [0.37, -1.58, 0.21], [-0.48, 0.15, -2.03]]}, {"site": "O5", "mean": -1.78, "tensor": [[-1.64, 0.14, 0.5], [0.13, -1.36, 0.18], [0.6, 0.18, -2.32]]}], "infrared_active_frequencies_cm-1": [101, 132, 149, 164, 189, 194, 201, 208, 232, 261, 279, 281, 302, 310, 325, 332, 352, 377, 385, 388, 411, 414, 430, 451, 454, 474, 485, 520, 526, 558, 613, 615, 618, 651, 664, 696, 702, 750, 816, 869, 872, 886, 922, 933, 949, 961, 966, 985, 1013, 1029, 1041, 1085, 1103, 1116, 1124, 1127, 1135], "permittivity_that_each_adds": [0.19, 0.18, 0.0, 0.0, 0.11, 0.68, 0.47, 0.42, 0.16, 0.0, 0.01, 0.03, 0.0, 0.0, 0.0, 0.0, 0.0, 0.0, 0.09, 0.12, 0.03, 0.15, 0.09, 0.0, 0.01, 0.04, 0.03, 0.04, 0.01, 0.0, 0.07, 0.01, 0.06, 0.06, 0.01, 0.04, 0.01, 0.01, 0.02, 0.0, 0.11, 0.06, 0.27, 0.33, 0.0, 0.12, 0.04, 0.01, 0.1, 0.01, 0.0, 0.04, 0.03, 0.01, 0.0, 0.05, 0.02], "other_optical_frequencies_cm-1": [113, 124, 127, 138, 149, 159, 165, 165, 167, 181, 181, 186, 189, 192, 202, 205, 206, 215, 223, 228, 246, 258, 266, 279, 290, 296, 305, 313, 325, 328, 329, 334, 347, 358, 393, 407, 423, 426, 427, 429, 439, 457, 459, 464, 479, 515, 545, 554, 561, 570, 580, 585, 602, 609, 624, 627, 628, 636, 674, 716, 727, 750, 773, 778, 862, 866, 876, 877, 898, 905, 916, 917, 927, 931, 946, 949, 954, 959, 974, 974, 977, 990, 1000, 1004, 1010, 1015, 1028, 1045, 1082, 1099, 1111, 1115, 1121, 1128, 1154, 1177], "highest_polar_longitudinal_frequency_cm-1": 1214}, "measured": ["The measured highest Raman-active phonon that isn't an LO mode is 1175 cm⁻¹, by Raman scattering, on a natural single crystal (Huong et al., Gems & Gemology, 2017).", "The measured static permittivity is 6.74, by parallel-plate capacitance, on a single crystal (Shannon et al., American Mineralogist, 1992).", "A measured frequency includes anharmonicity, which a harmonic one leaves out, and a mode that the measurement doesn't see can lie higher.", "A static permittivity can change greatly with temperature where a phonon is soft.", "Measured: refractive index 1.633 (danburite, at 589 nm).", "Measured: size of the birefringence 0.006 (danburite, single crystal, at 589 nm).", "Measured: size of the birefringence 0.006 (danburite, single crystal, at 589 nm, approximate, yellow natural gem)."], "structure": {"cell": {"a": 8.038, "b": 7.734, "c": 8.773}, "sites": [["Ca", "4c", 0.1146, 0.25, 0.0769], ["Si", "8d", 0.0531, 0.0556, 0.6925], ["B", "8d", 0.2418, 0.0794, 0.4195], ["O", "4c", 0.3168, 0.25, 0.4288], ["O", "4c", 0.4859, 0.25, 0.8366], ["O", "8d", 0.1009, 0.0786, 0.3142], ["O", "8d", 0.126, 0.0423, 0.865], ["O", "8d", 0.1935, 0.0035, 0.5681]], "relaxed_in": "r²SCAN", "starting_structure": "a measured one from the Crystallography Open Database"}, "ground_state": {"method": "r²SCAN", "program": "dft", "energy_above_hull_meV_per_atom": 0, "magnetic_order": "none"}, "notes_on_the_results": {"notes": ["Of the 4.33 that the ions add to the mean permittivity, 0.68 comes from the vibration at 194 cm⁻¹ (kinetic energy 77% Ca and 14% O), 0.47 from that at 201 cm⁻¹ (72% Ca and 22% O) and 0.42 from that at 208 cm⁻¹ (77% Ca and 17% O). The lowest vibration that adds 0.1 or more is at 101 cm⁻¹ (72% O and 16% Si), and adds 0.19. The polar vibrations' mean frequency, weighted by what each adds and taken over inverse squares, is 232 cm⁻¹.", "The lowest optical vibration's kinetic energy is 72% O and 16% Si, and the highest one's 51% O and 40% B.", "The structure's symmetry forbids piezoelectricity."]}, "run_times": {"this_property": ["r²SCAN DFPT Γ-point phonons, permittivity and Born charges with their ground state (52 atoms, 3×3×3 k-mesh, further k-points of its own for the field's response): 2.2 min on 16 vCPUs (AMD EPYC)."]}}